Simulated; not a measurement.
{"formula": "YGa2", "space_group": "P6/mmm", "property": "pair of antisites", "of": {"defect": "Ga and Y on each other's sites", "charge": 0}, "method": {"name": "r²SCAN supercell, relaxed in a fixed cell", "program": "dft", "known_error": "It wasn't checked against measurement; in our tests larger cells changed it by up to 0.52 eV, and may change it by more where the two atoms aren't neighbours or leave their sites."}, "notes": ["Two nearby atoms of unlike elements, from among Ga and Y, were exchanged in a supercell of 48 atoms that repeats every 11.0 Å, and all atoms were relaxed in the fixed cell."], "caution": "The crystal's structure or ground state is in some doubt; see the notes after the results.", "values": {"energy_to_exchange_two_nearby_atoms_eV": 4.63}, "structure": {"cell": {"a": 4.176, "c": 4.135}, "sites": [["Y", "1a", 0, 0, 0], ["Ga", "2d", "1/3", "2/3", 0.5]], "relaxed_in": "r²SCAN", "starting_structure": "a measured one from the Crystallography Open Database"}, "ground_state": {"method": "r²SCAN", "program": "dft", "energy_above_hull_meV_per_atom": 0, "magnetic_order": "none"}, "notes_on_the_results": {"notes": ["The cheapest pair that stays exchanged is Ga–Y (5.25 Å), whose exchange takes 4.63 eV.", "The mean distance to the atoms that were nearest to each site goes from 2.41 to 2.98 Å with Y on Ga's site (3 Ga) and from 3.18 to 3.21 Å with Ga on Y's site (12 Ga, which end at 2.45 to 4.14 Å). Those atoms are each site's nearest before the swap, and needn't be so afterwards. The distances that shorten by 0.4 Å or more, to under 3.6 Å, are 2 Ga–Y from 4.18 to 3.01 Å, 1 Ga–Ga from 3.18 to 2.45 Å, 1 Ga–Y from 4.18 to 3.26 Å, 2 Ga–Ga from 3.18 to 2.60 Å, 1 Ga–Ga from 4.14 to 2.67 Å, 1 Ga–Y from 4.18 to 3.41 Å and 2 more, which may include new bonds. In all, 2 Ga and 1 Y move by 1.1 to 2.0 Å.", "A learned potential (PET-OMat) gave DFT its first guess, and found no other low minimum by pushing the atoms around this pair, leaving aside any in which it goes back. Ga–Y (3.18 Å) doesn't count, since on relaxing one of the two atoms goes back to its own site. But the exchange of Ga–Y (3.18 Å) then leaves another defect, with an atom of Ga 1.3 Å from the nearest Ga site. That takes only about 2.9 eV, on the relaxation's k-points and with no further check, so the crystal may disorder more easily than its swap suggests.", "The remaining notes are on the crystal's structure and ground state.", "Learned potentials relaxed some other structures of this formula and put them higher, and DFT didn't calculate them, so one may still be lower."]}, "run_times": {"this_property": ["The learned potential PET-OMat, relaxations of a supercell with an antisite pair, 2 runs (48 atoms, 1 defect position): 23 to 51 s each on 16 vCPUs.", "r²SCAN relaxation in a fixed cell, 3 runs (48 atoms, 16 k-points): from 46 s (4 steps) to 2.6 min (18 steps) on 16 vCPUs (AMD EPYC), summing to 4.5 min.", "r²SCAN single point, 2 runs (3 atoms): 6 s (256 k-points) and 11 s (2,304 k-points) on 4 vCPUs.", "r²SCAN single point (48 atoms, 144 k-points): 4.7 min on 16 vCPUs (AMD EPYC).", "Together these used 2.8 vCPU-hours.", "Its runs, timed or not, include those on the perfect crystal."]}}